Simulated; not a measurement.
{"formula": "In2AlF5", "space_group": "I4mm", "property": "band gap under pressure", "method": {"name": "r²SCAN+rVV10, from cells of slightly less and more volume with the shape and atoms relaxed, at 0 K", "program": "dft", "known_error": "In our tests of r²SCAN on nine mostly stiff crystals without moments, the gap's dE/d ln V was on average 1.0 eV from the measured one and its dE/dP 7 meV per GPa, though a soft crystal's error per GPa can be many times that."}, "notes": ["Its molecules, chains or layers are only weakly bound to one another, so the modulus, and any slope per GPa, is rough.", "The remaining notes are on the crystal's structure and ground state.", "The gap of a halide in r²SCAN+rVV10 is typically 25 to 35% too narrow, by our tests."], "caution": "The crystal's structure or ground state is in some doubt; see the notes after the results.", "values": {"gap_slope_with_pressure_meV_per_GPa": -258, "gap_slope_with_log_volume_eV": 4.17, "least_direct_gap_slope_with_log_volume_eV": 3.84, "hydrostatic_bulk_modulus_GPa": 16.2}, "structure": {"cell": {"a": 5.868, "c": 8.66}, "sites": [["In", "4b", 0, 0.5, 0], ["Al", "2a", 0, 0, 0.2214], ["F", "2a", 0, 0, 0.4179], ["F", "8c", 0.207, 0.207, 0.1676]], "relaxed_in": "r²SCAN+rVV10", "starting_structure": "a calculated one from the Alexandria database"}, "ground_state": {"method": "r²SCAN+rVV10", "program": "dft", "energy_above_hull_meV_per_atom": 152, "band_gap_eV": 3.03, "magnetic_order": "none"}, "notes_on_the_results": {"notes": ["With 2% less and more volume (steps of 0.02 in ln V), and the shape and atoms relaxed, the pressure changes by +0.34 and −0.30 GPa, which is a bulk modulus of 16.2 GPa. Each 1% of volume changes a by 0.28% and c by 0.45%.", "The r²SCAN+rVV10 gap changes by −85 meV when squeezed and by +82 meV when stretched, so dE/d ln V is 4.17 eV and dE/dP is −258.1 meV per GPa.", "The least direct gap changes by −77 meV when squeezed and by +76 meV when stretched, so its dE/d ln V is 3.84 eV and its dE/dP is −237.2 meV per GPa.", "The remaining notes are on the crystal's structure and ground state.", "Another structure of this formula, one built by analogy in space group Cmcm, lies 57 meV per atom below the crystal."]}, "run_times": {"this_property": ["r²SCAN+rVV10 relaxation in a fixed cell, 5 runs (8 atoms, 245 k-points): from 6 s (1 step) to 19 s (4 steps) on 16 vCPUs (Intel Xeon), summing to 48 s.", "r²SCAN+rVV10 single point with band energies, 3 runs (8 atoms, 75 k-points, bands at 38 k-points): 11 to 13 s each on 4 vCPUs (Intel Xeon), summing to 36 s.", "Together these used 15 vCPU-minutes."]}}